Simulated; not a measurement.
{"formula": "Hf3Ti3CoTe2", "space_group": "P-62m", "property": "electric field gradients and quadrupole couplings", "method": {"name": "r²SCAN", "program": "dft", "known_error": "In our tests on 74 crystals, none a known magnet or with a U, 83 quadrupole couplings lay typically 10% from the measured ones, but small ones can be far off, and in four salts with nearly degenerate d orbitals Fe's Mössbauer splittings were mostly 1.6 to 3 times too large."}, "notes": ["The gradients are for atoms at rest. Vzz is the tensor's principal value of largest size. A coupling is the size of eQVzz/h, for the isotope's tabulated quadrupole moment Q (Stone, IAEA, INDC(NDS)-0833, 2021).", "Spin–orbit coupling is left out, which can move the gradients at and beside Hf and Te. In our tests it moved some heavy elements' by next to nothing, and Bi's in Bi₂Se₃ by over half.", "The gradients are those of the magnetic state, whose order, uneven filling of the orbitals or slight distortion can give a site a gradient or an asymmetry that the structure's symmetry forbids. Where it makes a site's atoms differ, the largest is given. An NQR line leaves out the hyperfine field of that order, which would split it."], "caution": "Some of these results are doubtful; see the notes after them.", "structure": {"cell": {"a": 7.375, "c": 3.578}, "sites": [["Hf", "3f", 0.3936, 0, 0], ["Ti", "3g", 0.7691, 0, 0.5], ["Co", "1a", 0, 0, 0], ["Te", "2d", "1/3", "2/3", 0.5]], "relaxed_in": "r²SCAN", "starting_structure": "a calculated one from the Open Quantum Materials Database"}, "values": {"sites": {"Hf": {"Vzz_1e21_V_per_m2": -18.5, "asymmetry": 0.84, "isotope": "177Hf", "quadrupole_coupling_size_MHz": 1504, "highest_NQR_line_MHz": 298}, "Ti": {"Vzz_1e21_V_per_m2": -2.39, "asymmetry": 0.58, "isotope": "49Ti", "quadrupole_coupling_size_MHz": 14.3, "highest_NQR_line_MHz": 2.95}, "Co": {"Vzz_1e21_V_per_m2": 2.98, "asymmetry": 0.01, "Vzz_axis": "along c", "isotope": "59Co", "quadrupole_coupling_size_MHz": 30.3, "highest_NQR_line_MHz": 6.49}, "Te": {"Vzz_1e21_V_per_m2": -9.42, "asymmetry": 0.0}}}, "ground_state": {"method": "r²SCAN", "program": "dft", "energy_above_hull_meV_per_atom": 24, "magnetic_order": "antiferromagnetic", "kind_of_order_is_decided_in_this_method": false}, "notes_on_the_results": {"notes": ["By Löwdin's projections, Co's d orbitals hold 7.84 electrons, and dxy + dx²−y² − (dxz + dyz)/2 − dz² is +0.08, with z along the axis of Vzz. These counts move charge from anions to cations, so they compare only between sites with like neighbours, and to about 0.03 electron. A positive imbalance makes Vzz more positive, but uneven p orbitals, which aren't counted, often outweigh it.", "At Hf, Ti and Te, a coarser mesh of k-points may change the gradient by up to a quarter, or by 0.04 × 10²¹ V/m² where it is small.", "Where the asymmetry is near 1, Vzz's sign and axis say little.", "The remaining notes are on the crystal's structure and ground state.", "The magnetic order is undecided, since the lowest states are too close to rank with confidence. DFT often gives a metal weak moments that the real one lacks, so this one's may not be real."]}, "run_times": {"this_property": ["r²SCAN single point with electric field gradients, 2 runs (18 atoms, spin-polarised): 88 s (245 k-points) and 3.0 min (600 k-points) on 16 vCPUs (AMD EPYC).", "r²SCAN single point (18 atoms, 512 k-points, spin-polarised): 3.5 min on 16 vCPUs (AMD EPYC).", "Together these used 2.1 vCPU-hours."]}}